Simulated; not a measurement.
{"series": "PCH3*, on the clean faces of conductors", "what_changes": "the face", "about": "These values are gathered from the members' own records, and the series may have further members that aren't given here. A pair of members is compared in the methods that have both. The methods disagree on it if two put it in opposite orders, each by more than any stated margin, and it's otherwise too close to tell if one is within that margin. Signs are counted likewise. A percentage is null where the mean size is within the margin. Agreement between methods doesn't show that they're right.", "quantities": [{"quantity": "the energy of CH4(g) + PH3(g) → PCH3* + 2 H2(g), in eV", "methods_and_checks": ["Plane-wave PAW DFT. rev-vdW-DF2 made the structures and vibrations, from starts that learned potentials proposed, and r²SCAN+rVV10, optB88-vdW and RPBE are single points on those structures. optB88-vdW is close kin to rev-vdW-DF2, so their agreement shows little, and RPBE has no dispersion, so it binds large fragments too weakly. A star marks what is adsorbed. Each fragment is alone in its cell on a clean face, where a film that grows is crowded and rough. Energies are electronic, with no zero-point energy unless they say so. Against 9 binding energies of H, O and small molecules on Ru, Rh and Ir, derived from measurements, the mean absolute error was 0.33 eV (29% of the mean size) in rev-vdW-DF2, 0.49 (43%) in r²SCAN+rVV10, 0.33 (29%) in optB88-vdW and 0.29 (25%) in RPBE. In rev-vdW-DF2, all of them were too strong. RPBE's error is mostly that of NH₃ and two alkanes, which it binds too weakly or not at all. In rev-vdW-DF2, 7 differences between them of over 0.2 eV (0.61 on average) were 25% off, and 100% had the right sign. So rev-vdW-DF2 missed our pass mark (0.2 eV and 25%, with differences under 50% off and 85% right in sign). Trends between faces are barely tested. No measured case had a halogen, a precursor or a large ligand, or was on Mo or a compound."], "members": [{"member": "Cu(111)", "rev-vdW-DF2": -0.31, "r²SCAN+rVV10": -0.54, "optB88-vdW": -0.25, "RPBE": 0.36}, {"member": "η₂-CuAl(001)", "rev-vdW-DF2": -0.72, "r²SCAN+rVV10": -0.68, "optB88-vdW": -0.75, "RPBE": -0.21}, {"member": "θ-CuAl₂(001)", "rev-vdW-DF2": -0.82, "r²SCAN+rVV10": -0.9, "optB88-vdW": -0.87, "RPBE": -0.38}, {"member": "θ-CuAl₂(101)", "rev-vdW-DF2": -0.38, "r²SCAN+rVV10": -0.44, "optB88-vdW": -0.39, "RPBE": 0.15}], "agreement": {"margin": 0.05, "all methods but RPBE": {"on_each_member's_sign": {"agree": 4, "disagree": 0}, "on_each_pair's_order": {"agree": 5, "disagree": 1}}, "all methods": {"on_each_member's_sign": {"agree": 2, "disagree": 2}, "on_each_pair's_order": {"agree": 5, "disagree": 1}}, "r²SCAN+rVV10 against rev-vdW-DF2": {"on_each_member's_sign": {"agree": 4, "disagree": 0}, "on_each_pair's_order": {"agree": 5, "disagree": 1}, "mean_difference": -0.0825, "mean_absolute_difference_as_percent_of_the_mean_size": 18.4, "mean_absolute_difference_in_changes_between_members_as_percent_of_their_mean_size": 44.4}, "optB88-vdW against rev-vdW-DF2": {"on_each_member's_sign": {"agree": 4, "disagree": 0}, "on_each_pair's_order": {"agree": 6, "disagree": 0}, "mean_difference": -0.0075, "mean_absolute_difference_as_percent_of_the_mean_size": 6.7, "mean_absolute_difference_in_changes_between_members_as_percent_of_their_mean_size": 18.7}, "RPBE against rev-vdW-DF2": {"on_each_member's_sign": {"agree": 2, "disagree": 2}, "on_each_pair's_order": {"agree": 6, "disagree": 0}, "mean_difference": 0.537, "mean_absolute_difference_as_percent_of_the_mean_size": 96.4, "mean_absolute_difference_in_changes_between_members_as_percent_of_their_mean_size": 38.0}}}]}